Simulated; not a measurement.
{"formula": "MgTa2O6", "space_group": "P4_2/mnm", "property": "lattice thermal conductivity", "of": {"temperature_K": 300}, "method": {"name": "the phonons' Boltzmann equation with three-phonon, four-phonon and isotope scattering, and wave-like tunnelling between branches, on forces from r²SCAN", "program": "The DFT code, phono3py 4.13 and FourPhonon 1.3, with our own scripts for the force constants", "known_error": "In our test of r²SCAN near 300 K on 44 crystals that are bonded in three dimensions, it lay typically 13% above single crystals' measured values and 50% above polycrystals', and one in ten was off by a factor of 2."}, "notes": ["The conductivity is a mean over directions, for the perfect lattice as it is at 0 K, whether or not that survives to this temperature.", "The force constants were fitted to the forces in 66 randomly displaced supercells, with Born charges found by perturbation theory with r²SCAN.", "The strongest bonds set the cubic forces' share, which says little of a loosely held atom.", "The carriers' medians are weighted by the heat that each mode carries, and that of the free path needn't be the product of the other two. These medians follow whichever modes still carry the heat, so more scattering can raise them.", "Branches are counted from the lowest at each wavevector.", "The phonons' mesh has 405 wavevectors, and a listed mode's share of the heat is that of all its equivalent wavevectors together. The modes nearest Γ also stand for the longer waves that the mesh misses, so their shares, and those of the lowest frequencies, depend on the mesh.", "Tunnelling between branches is in the conductivity, and is left out of the shares of the heat and of the medians. Tunnelling isn't calculated again for any figure in grains, with one isotope or without four-phonon scattering.", "The grains' walls are taken to scatter every phonon.", "Wavevectors q are in the reciprocal axes of the conventional cell.", "The values leave out spin–orbit coupling.", "The remaining notes are on the crystal's structure and ground state.", "A real form can lie above another if it is made at high pressure or temperature. DFT can also misrank two forms, as r²SCAN puts rutile above anatase, and hcp Co above bcc.", "In a wide-gap oxide of Ti, V, Nb, Ta, Mo or W, the gap in r²SCAN is typically 0 to 15% below the measured edge of absorption, by our tests."], "caution": "Some of these results are doubtful; see the notes after them.", "structure": {"cell": {"a": 4.724, "c": 9.191}, "sites": [["Mg", "2a", 0, 0, 0], ["Ta", "4e", 0, 0, 0.3322], ["O", "4f", 0.3106, 0.3106, 0], ["O", "8j", 0.2977, 0.2977, 0.3244]], "relaxed_in": "r²SCAN", "starting_structure": "a measured one from the Crystallography Open Database"}, "values": {"conductivity_W_per_m_K": 6.8, "conductivity_by_axis_W_per_m_K": null, "isotopically_pure_conductivity_W_per_m_K": 6.8, "conductivity_in_100_nm_grains_W_per_m_K": 4.6, "lattice_thermal_diffusivity_mm2_per_s": 2.5, "isochoric_heat_capacity_MJ_per_m3_K": 2.71, "heat_carriers": {"median_free_path_nm": 22, "median_speed_km_per_s": 3.0, "median_lifetime_ps": 7.1, "percent_of_heat_capacity_that_carries_half_the_heat": 1.0}, "frequency_below_which_heat_is_carried_cm-1": {"50%": 68, "90%": 227}, "percent_of_heat_by_frequency_cm-1": {"0 to 50": 29, "50 to 100": 43, "100 to 150": 9, "150 to 200": 5, "200 to 250": 4, "250 to 300": 3, "over 300": 5}, "percent_of_heat_by_branch": {"1": 19, "2": 7, "3": 16, "4": 11, "5": 25, "6": 2, "7 to 54": 20}, "modes_that_carry_the_most_heat": [{"branch": 1, "at": "q = (1/9, 0, 0)", "equivalent_wavevectors": 4, "frequency_cm-1": 27, "speed_km_per_s": 3.4, "lifetime_ps": 110, "percent_of_heat": 7.6}, {"branch": 5, "at": "q = (1/9, 0, 0)", "equivalent_wavevectors": 4, "frequency_cm-1": 45, "speed_km_per_s": 5.6, "lifetime_ps": 37, "percent_of_heat": 6.9}, {"branch": 5, "at": "q = (1/9, 0, 1/5)", "equivalent_wavevectors": 8, "frequency_cm-1": 68, "speed_km_per_s": 6.0, "lifetime_ps": 16, "percent_of_heat": 5.9}, {"branch": 5, "at": "q = (0, 0, 1/5)", "equivalent_wavevectors": 2, "frequency_cm-1": 52, "speed_km_per_s": 6.9, "lifetime_ps": 42, "percent_of_heat": 5.6}, {"branch": 1, "at": "q = (1/9, 0, 1/5)", "equivalent_wavevectors": 8, "frequency_cm-1": 37, "speed_km_per_s": 3.0, "lifetime_ps": 36, "percent_of_heat": 3.3}, {"branch": 1, "at": "q = (1/9, 1/9, 0)", "equivalent_wavevectors": 4, "frequency_cm-1": 27, "speed_km_per_s": 2.2, "lifetime_ps": 120, "percent_of_heat": 3.0}, {"branch": 3, "at": "q = (2/9, 1/9, 0)", "equivalent_wavevectors": 8, "frequency_cm-1": 54, "speed_km_per_s": 4.9, "lifetime_ps": 16, "percent_of_heat": 2.9}, {"branch": 2, "at": "q = (0, 0, 1/5)", "equivalent_wavevectors": 2, "frequency_cm-1": 24, "speed_km_per_s": 3.0, "lifetime_ps": 80, "percent_of_heat": 2.0}], "heat_capacity_weighted_anharmonic_linewidth_percent_of_frequency": 3.0, "cubic_forces_at_classical_thermal_displacements_percent_of_harmonic": 14, "four_phonon_percent_of_heat_carrying_phonons_scattering": 13, "tunnelling_percent_of_conductivity": 8}, "ground_state": {"method": "r²SCAN", "program": "dft", "energy_above_hull_meV_per_atom": 6, "magnetic_order": "none"}, "notes_on_the_results": {"notes": ["The values by direction aren't settled, since the mesh of phonons is too coarse for them.", "The conductivity would be 19% higher without four-phonon scattering, and unchanged in the relaxation-time approximation.", "Our own correction for the longest sound waves, which phono3py's mesh samples poorly, gives 14% of the conductivity.", "A separate calculation of its harmonic spectrum, by frozen waves, found no imaginary mode at its own wavevectors.", "The remaining notes are on the crystal's structure and ground state.", "The crystal lies 6 meV per atom above another structure of this formula, one built by analogy with a form of CdTa₂O₆, in space group Pbcn."]}, "run_times": {"this_property": ["Drawing of randomly displaced supercells: 2 s on 4 vCPUs (AMD EPYC).", "r²SCAN single point, 20 runs: from 21 s (54 atoms, 6 k-points) to 44 s (54 atoms, 2×2×2 k-mesh) on 4 vCPUs, summing to 11 min.", "r²SCAN single point, 50 runs: from 8 s (54 atoms, 12 k-points) to 33 s (90 atoms, 6 k-points) on 16 vCPUs, summing to 14 min.", "r²SCAN DFPT permittivity and Born charges with their ground state (18 atoms, 75 k-points, 144-point k-mesh for the field's response in a reduced basis): 88 s on 16 vCPUs (AMD EPYC).", "phono3py and FourPhonon, phonon Boltzmann transport with three-phonon scattering and randomly sampled four-phonon processes, after a fit of force constants to given forces (18 atoms, 405 three-phonon q-points): 4.2 min on 16 vCPUs (AMD EPYC).", "Together these used 5.9 vCPU-hours."]}}